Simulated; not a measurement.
{"formula": "FrHgPuSe3", "space_group": "Cmcm", "property": "band gap", "method": {"name": "HSE06, without phonons or spin–orbit coupling", "program": "dft", "known_error": "We have no test on such magnets, and in our tests on four magnetic dioxides of actinides HSE06 missed the measured gap by 0.3 eV on average."}, "notes": ["Spin–orbit coupling, which is left out, splits a partly filled f shell, and may change this gap markedly.", "The remaining notes are on the crystal's structure and ground state.", "Nearly all the compounds of Fr from which the hull is built are copies of like elements' compounds, so a missing competing phase is likelier than usual.", "A partly filled 5f shell has several states in r²SCAN, and a calculation can end in one that is up to 0.1 eV per atom above the lowest, with another gap and another ranking of the magnetic orders.", "r²SCAN puts the filled 5f levels of plutonium too high and the empty ones too low, so the real gap may be much wider than r²SCAN's.", "r²SCAN+rVV10 can choose the wrong magnetic order, or give one to a crystal that really has none."], "caution": "The crystal's structure or ground state is in some doubt; see the notes after the results.", "structure": {"cell": {"a": 4.324, "b": 16.094, "c": 11.197}, "sites": [["Fr", "4c", 0, 0.257, 0.25], ["Hg", "4c", 0, 0.5473, 0.25], ["Pu", "4a", 0, 0, 0], ["Se", "4c", 0, 0.9406, 0.25], ["Se", "8f", 0, 0.3787, 0.5436]], "relaxed_in": "r²SCAN+rVV10", "starting_structure": "a guess, made by putting other elements into another crystal's structure, with its cell estimated from like compounds, by learned potentials and a fit to DFT's volumes"}, "values": {"band_gap_eV": 1.73, "gap_type": "direct", "valence_top_at": "Γ", "conduction_bottom_at": "Γ", "least_direct_gap_eV": 1.73, "band_gap_with_spin_orbit_eV": null}, "ground_state": {"method": "r²SCAN+rVV10", "program": "dft", "energy_above_hull_meV_per_atom": 0, "band_gap_eV": 0.61, "band_gap_with_spin_orbit_eV": 0.61, "magnetic_order": "ferromagnetic", "kind_of_order_is_decided_in_this_method": false}, "notes_on_the_results": {"notes": ["Both edges belong to the majority spin.", "HSE06 with spin–orbit coupling isn't set up here for magnets. The change that the coupling makes in r²SCAN+rVV10 would leave a gap of 1.72 eV, but what it does to this partly filled shell there needn't hold in HSE06.", "The remaining notes are on the crystal's structure and ground state.", "The ground state's moments on plutonium are the spins alone, without the orbital moments that spin–orbit coupling brings. The real moments on plutonium, and their order, may be quite different, or they may vanish.", "The magnetic order is undecided, since the lowest states are too close to rank with confidence."]}, "run_times": {"this_property": ["HSE06 single point with band energies, 2 runs (12 atoms, 12 k-points, bands at 4 k-points, spin-polarised): 4.5 to 5.0 min each on 32 vCPUs (Intel Xeon).", "PBEsol+U single point, 2 runs (12 atoms, 10 k-points, spin-polarised): 28 to 72 s each on 4 vCPUs (Intel Xeon).", "PBEsol+U search for the lowest filling of the orbitals (12 atoms, 10 k-points, spin-polarised, light settings): 3.3 min on 4 vCPUs (Intel Xeon).", "Together these used 5.4 vCPU-hours."]}}